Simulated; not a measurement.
{"formula": "Ni3V2O8", "space_group": "Cmce", "property": "the thermal expansion, the Grüneisen parameter, and the volume and bulk modulus when warm", "method": {"name": "quasi-harmonic phonons, starting from the crystal as relaxed in r²SCAN+U (U = 2.4 eV on Ni and 1 eV on V)", "program": "The DFT code; the learned potential PET-OMat", "settings": {"functional": "r2SCAN+U", "axes": false}, "run_in": "r²SCAN+U", "by_quantity": ["bulk modulus: r²SCAN+U, Reuss's bound at 300 K", "Grüneisen parameter: r²SCAN+U, quasi-harmonic to first order, at 300 K", "heat capacity: r²SCAN+U, quasi-harmonic to first order, at constant pressure, with the electrons' part, if any, at 300 K", "linear thermal expansion: r²SCAN+U, quasi-harmonic to first order, at 300 K; a mean over directions", "mean linear thermal expansion: r²SCAN+U, quasi-harmonic to first order; a mean over directions"], "in_general": "Phonons at a few wavevectors are calculated with the crystal pulled and pushed, after relaxing it in the chosen functional. Grüneisen's relation gives the expansion, at the volume of 0 K. Further anharmonicity and magnetic disorder are left out. For 50 simple crystals at 300 K, PBEsol and r²SCAN were typically 5–10% off measurement, and one time in ten a quarter off (Adachi, 2009; Corruccini and Gniewek, 1961; others). The DFT code gives the forces and stresses. Our own scripts take the compliance and the phonons by finite differences, and sum over the modes. Learned potentials, on structures that they relaxed, usually guide the choice of wavevectors and swelling.", "caveats": ["Learned potentials only chose its wavevectors and screened its stability.", "This first-order formula was chosen here over the full quasi-harmonic one because it matched measured expansions better, and this crystal may have been among those compared."]}, "structure": {"cell": {"a": 5.92, "b": 11.402, "c": 8.238}, "sites": [["Ni", "4a", 0, 0, 0], ["Ni", "8e", 0.25, 0.1304, 0.25], ["V", "8f", 0, 0.124, 0.6188], ["O", "8f", 0, -0.0004, 0.2459], ["O", "8f", 0, 0.2489, 0.2298], ["O", "16g", 0.2338, 0.1187, 0.4992]], "relaxed_in": "r²SCAN+U (U = 2.4 eV on Ni and 1 eV on V)", "starting_structure": "a measured one from the Crystallography Open Database"}, "values": {"mean_linear_thermal_expansion_at_300_K_by_r²SCAN+U_in_10⁻⁶/K": 7.3, "mean_linear_thermal_expansion_from_300_to_1000_K_by_r²SCAN+U_in_10⁻⁶/K": 8.7, "mean_Grüneisen_parameter_at_300_K_by_r²SCAN+U": 1.06, "thermal_pressure_coefficient_at_300_K_by_r²SCAN+U_in_MPa/K": 3.03, "Reuss_bulk_modulus_at_300_K_by_r²SCAN+U_in_GPa": "137.2 (and 142.2 at 0 K without vibrations)", "heat_capacity_at_constant_pressure_at_300_K_by_r²SCAN+U_in_J/(K·mol_of_atoms)": 18.6, "volume_at_300_K_with_vibrations_by_r²SCAN+U_in_Å³_per_atom": "10.81 (and 10.69 without them)", "mean_linear_thermal_expansion_at_300_K_in_the_full_quasi-harmonic_approximation_by_r²SCAN+U_in_10⁻⁶/K": 7.5, "share_of_the_positive_part_of_the_expansion_at_300_K_that_modes_with_a_negative_Grüneisen_parameter_cancel_by_r²SCAN+U_in_%": 0}, "notes_on_the_results": {"notes": ["Thermal expansion, quasi-harmonic to first order, in the DFT code with r²SCAN+U. The phonons are frozen waves at one special wavevector, in a supercell of 52 atoms, with the crystal pulled and pushed by up to 0.8%. The wavevectors were chosen by the learned potential PET-OMat, which gives 8.5 × 10⁻⁶/K for the mean coefficient, on a structure that the potential relaxed and DFT didn't. In our tests on smaller cells such a set typically missed a denser one's mean coefficient by 1%, and one time in ten by 4%.", "At 300 K the mean linear coefficient is 7.3 × 10⁻⁶/K. The mean coefficient is 2.6 at 100 K, 5.8 at 200 K, 8.1 at 400 K, 8.5 at 500 K, 8.9 at 700 K, 9.2 at 1000 K and 9.3 at 1300 K, and averages 8.7 from 300 to 1000 K. The modes and the stiffness are kept as at 0 K, so a real crystal's coefficient usually rises further when hot.", "At 300 K the coefficient is the mean Grüneisen parameter, 1.06, times the heat capacity, 2.85 J/(K cm³), over three times the bulk modulus, 138.8 GPa by Reuss's bound, all at the volume that zero-point motion gives at 0 K. The first two multiply to the thermal pressure coefficient, by which the pressure rises at fixed volume: 3.03 MPa/K. The full quasi-harmonic approximation, which lets the crystal soften as it swells and here, as a simplification, takes each frequency as a straight line in the strain, gives 7.5 × 10⁻⁶/K, and in insulators tends to overshoot.", "The lowest third of the modes, at 180 cm⁻¹ on average and with 52% of their kinetic energy on Ni, have a Grüneisen parameter of 1.03, and add 3.0 × 10⁻⁶/K to the mean coefficient. For the middle third (335 cm⁻¹, 75% on O) those are 1.21 and 3.0, and for the highest (659 cm⁻¹, 82% on O) 0.90 and 1.3. In our test, a finer set of wavevectors typically moved such a parameter by under 0.1, but by up to 0.4, and a frequency by up to 6%. Modes with a negative Grüneisen parameter cancel under 1% of what the rest adds.", "Zero-point motion changes the static crystal's volume by +0.75%, and warming to 300 K by a further +0.35%, which makes 10.81 Å³ per atom. That takes the bulk modulus from the static crystal's 142.2 GPa to 137.2. The heat capacity at 300 K is 18.5 J/(K·mol of atoms) at constant volume, and 18.6 at constant pressure.", "The calculated modes' frequencies follow, in cm⁻¹ at the volume of 0 K, with each one's Grüneisen parameter under an even pressure in brackets. At the zone-boundary point q = (1, 0, 0) ≡ (0, 1, 0): 88 (−0.09), 93 (0.47), 114 (1.84), 130 (0.21), 136 (0.71), 138 (0.48), 143 (1.33), 153 (0.89), 164 (0.11), 165 (1.11), 168 (0.66), 173 (0.86), 181 (0.81), 185 (1.06), 188 (0.85), 195 (1.85), 195 (1.69), 197 (1.20), 208 (0.61), 208 (1.39), 230 (1.05), 239 (1.36), 243 (2.28), 244 (1.28), 246 (2.10), 256 (0.85), 258 (1.49), 263 (0.31), 265 (1.42), 267 (1.35), 272 (1.12), 276 (1.27), 287 (1.78), 314 (0.51), 316 (1.75), 325 (1.51), 328 (1.37), 329 (1.52), 340 (0.75), 343 (1.14), 346 (1.55), 350 (0.92), 355 (1.62), 357 (1.75), 370 (0.60), 371 (0.69), 374 (1.66), 377 (0.98), 391 (1.17), 408 (0.91), 412 (0.76), 415 (1.36), 415 (0.39), 423 (1.06), 427 (1.32), 429 (1.00), 447 (1.02), 456 (0.87), 460 (0.97), 470 (1.11), 475 (0.95), 493 (0.89), 644 (1.32), 653 (1.27), 674 (1.25), 722 (1.15), 774 (0.61), 790 (0.91), 797 (0.52), 800 (0.61), 803 (0.72), 817 (0.83), 823 (0.50), 838 (0.52), 847 (0.49), 855 (0.42), 869 (0.56), 924 (0.62). Here q is in the reciprocal axes of the conventional cell. After ≡ comes the shortest equivalent wavevector.", "In DFT the crystal is stable at the wavevectors that were calculated, near the volume that zero-point motion gives it, and hasn't been tested elsewhere. It is stable throughout the zone in the learned potential PET-OMat, on a structure that the potential relaxed and DFT didn't. Left out are defects, melting and other changes of phase, and any anharmonicity beyond the modes' shift with strain. The spins keep their order at 0 K, so what its loss does to the volume, which makes Invar and other magnets shrink, is left out too."], "on_the_method": {"caveats": ["The wavevectors were chosen by the learned potential PET-OMat, which gives 8.5 × 10⁻⁶/K for the mean coefficient, on a structure that the potential relaxed and DFT didn't. In our tests on smaller cells such a set typically missed a denser one's mean coefficient by 1%, and one time in ten by 4%.", "For the middle third (335 cm⁻¹, 75% on O) those are 1.21 and 3.0, and for the highest (659 cm⁻¹, 82% on O) 0.90 and 1.3. In our test, a finer set of wavevectors typically moved such a parameter by under 0.1, but by up to 0.4, and a frequency by up to 6%."]}}, "run_times": {"this_calculation": ["The learned potential PET-OMat, relaxation, and quasi-harmonic phonons in supercells (26-atom unit cell): 4.0 min on 4 vCPUs (AMD EPYC).", "r²SCAN+U single point, 90 runs (spin-polarised): from 14 s (26 atoms, 108 k-points) to 4.7 min (52 atoms, 32 k-points) on 16 vCPUs, summing to 93 min.", "Together these used 25 vCPU-hours."]}}